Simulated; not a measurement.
{"formula": "Pt2RhAl", "space_group": "Fmmm", "property": "relaxed structure and formation energy", "method": {"name": "r²SCAN", "program": "our DFT code", "known_error": "On alloys and other crystals with few anions or none in our tests, it missed measured formation enthalpies by 0.05 eV per atom and volumes by 1.5% on average. Its competing phases and elements may have used any of our builds. Put on one zero, their energies agreed within 0.13 meV per atom in nine of ten, but about one magnetic run in fifty ended in another state."}, "notes": ["The values with spin–orbit coupling rest on a further run, with no atom moved. All the others leave it out. In our tests on six compounds, our DFT code and VASP differed by 0.01 eV per atom on average in the coupling's effect on the formation energy.", "The hull is built from a list of measured and predicted phases of these elements, in the same method. Most of those were relaxed by a learned potential and then loosely by DFT, which in a few left the potential's cell as it was.", "In our tests the cohesive energies of 22 transition metals missed by 0.4 eV per atom on average, and a compound carries its elements' errors in proportion.", "The states at the Fermi level are averaged over about 0.1 eV.", "A label such as Pt1 counts that element's sites, in the structure's order.", "The formation energy is relative to fcc Pt, fcc Rh and fcc Al.", "Our list of phases has no other structure of this formula, so none was compared."], "values": {"formation_energy_eV_per_atom": -0.677, "energy_above_hull_meV_per_atom": 9, "cohesive_energy_eV_per_atom": 5.78, "band_gap_eV": 0.0, "states_at_fermi_level_per_eV_per_atom": 0.58, "unenhanced_sommerfeld_coefficient_mJ_per_K2_per_mol_of_atoms": 1.37, "density_g_per_cm3": 15.0, "volume_Å3_per_atom": 14.39, "magnetic_order": "none", "formation_energy_with_spin_orbit_eV_per_atom": -0.66, "band_gap_with_spin_orbit_eV": 0.0, "states_at_fermi_level_with_spin_orbit_per_eV_per_atom": 0.6, "dimensions_of_bonding": 3, "is_polar": false, "nearest_neighbours_Å": {"Rh–Al": 2.49, "Pt–Al": 2.51}, "neighbours": {"Pt1": "4 Al at 2.67 Å, 4 Pt at 2.77 Å and 4 Rh at 2.82 Å [distorted cuboctahedron]", "Pt2": "4 Al (2 at 2.51 and 2 at 3.08 Å), 4 Rh (2 at 2.73 and 2 at 2.74 Å) and 5 Pt (4 at 2.77 and 1 at 3.03 Å)", "Rh": "4 Al (2 at 2.49 and 2 at 3.04 Å), 8 Pt (2 at 2.73, 2 at 2.74 and 4 at 2.82 Å) and 1 Rh at 2.86 Å", "Al": "4 Rh (2 at 2.49 and 2 at 3.04 Å) and 8 Pt (2 at 2.51, 4 at 2.67 and 2 at 3.08 Å) [distorted cuboctahedron]"}, "shortest_distances_of_other_pairs_Å": {"Al–Al": 3.72}, "lowest_mixture_of_other_formulas": [{"formula": "Pt3Al", "space_group": "P4/mbm", "share_of_atoms": 0.667, "formation_energy_eV_per_atom": -0.736, "structure_is_from": "the Materials Project"}, {"formula": "RhAl", "space_group": "Pm-3m", "share_of_atoms": 0.167, "formation_energy_eV_per_atom": -1.167, "structure_is_from": "the Materials Project"}, {"formula": "Rh", "share_of_atoms": 0.167}], "energy_above_that_mixture_meV_per_atom": 9}, "structure": {"cell": {"a": 7.433, "b": 7.668, "c": 8.078}, "sites": [["Pt", "8f", 0.25, 0.25, 0.25], ["Pt", "8h", 0, 0.1973, 0], ["Rh", "8g", 0.3076, 0, 0], ["Al", "8i", 0, 0, 0.2484]], "relaxed_in": "r²SCAN", "before_relaxation": {"source": "a calculated one from the Alexandria database", "space_group": "Fmmm", "cell": {"a": 7.527, "b": 7.665, "c": 8.181}, "sites": [["Pt", "8f", 0.25, 0.25, 0.25], ["Pt", "8h", 0, 0.1947, 0], ["Rh", "8g", 0.3087, 0, 0], ["Al", "8i", 0, 0, 0.2499]]}}, "notes_on_the_results": {"notes": ["DFT reaches this structure both by itself and after a learned potential has taken the relaxation's first steps. No distortion of lower symmetry was looked for, except any that an order of spins or orbitals brings, so the crystal may be unstable against one.", "No lower state came from starting with parallel or opposed spins."]}, "run_times": {"relaxation_and_ground_state": ["The learned potential PET-MAD, first guess at the structure, which DFT may not use (8 atoms): 15 s on 4 vCPUs (Intel Xeon).", "Our DFT code, r²SCAN single point, 11 runs (8 atoms): from 7 s (7×7×7 k-mesh, light settings) to 18 s (7×7×7 k-mesh, spin-polarised, light settings) on 4 vCPUs (AMD EPYC), summing to 2.0 min.", "Our DFT code, r²SCAN single point, 4 runs (16 atoms, 150 k-points, spin-polarised, light settings): 8 to 12 s each on 16 vCPUs (AMD EPYC), summing to 41 s.", "Our DFT code, r²SCAN relaxation (8 atoms, 7×7×7 k-mesh, 10 steps): 11 s on 16 vCPUs (AMD EPYC).", "Our DFT code, r²SCAN relaxation (8 atoms, 5×5×5 k-mesh, 5 steps): 11 s on 4 vCPUs (AMD EPYC).", "Our DFT code, r²SCAN single point with band energies (8 atoms, 432 k-points, bands at 280 k-points): 6 s on 16 vCPUs (AMD EPYC).", "Our DFT code, r²SCAN single point with density of states (8 atoms, 6×6×6 k-mesh, 12×12×12 k-mesh for the density of states): 7 s on 16 vCPUs (AMD EPYC).", "Our DFT code, r²SCAN+SOC single point with density of states (8 atoms, 6×6×6 k-mesh, 12×12×12 k-mesh for the density of states): 27 s on 16 vCPUs (AMD EPYC).", "Together these used 34 vCPU-minutes."]}}